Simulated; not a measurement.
{"series": "The residual resistivity of amorphous Ca–Si", "what_changes": "the share of Si", "about": "These values are gathered from the members' own records, and the series may have further members that aren't given here. A pair of members is compared in the methods that have both. The methods disagree on it if two put it in opposite orders, each by more than any stated margin, and it's otherwise too close to tell if one is within that margin. Signs are counted likewise. A percentage is null where the mean size is within the margin. Agreement between methods doesn't show that they're right.", "quantities": [{"quantity": "the residual resistivity, in µΩ·cm", "methods_and_checks": ["The Kubo–Greenwood formula on plane-wave DFT in VASP, with our own extrapolation from an added scattering rate η to none, in three glasses of about 140 atoms that a learned potential quenched, with their atoms at rest after relaxations by a learned potential and then PBEsol. The cells' scatter leaves a value unsure by several per cent or more, in all the methods alike, so close members' order is unsure. We haven't tested the size of the glass's cell, or the speed of its quench. This method missed its lab check on glasses. r²SCAN (or PBEsol, for one with moments) was off by a factor of 1.5 on average, where our limit for passing is 1.35, against the measured resistivities of 14 amorphous alloys of transition metals with Si, Al or N. It was too low for 12 of them, and sevenfold too low for the richest in Si. It also put two of Ti with Si in the wrong order, among three pairs that differ only in composition. All were of two elements, only one had N, and none had Cu, Ru, Rh, Ir, B, C, O or two transition metals."], "members": [{"member": "50.0 at.% Si", "note": "Above about 300 µΩ·cm, localisation and the functionals' too small gaps matter, so the true value may be far higher. It may even be an insulator, for which this method gives a finite value too.", "r²SCAN": 1140.0, "PBEsol": 908.0, "LDA": 903.0}, {"member": "66.7 at.% Si", "note": "In r²SCAN the cells have so few levels near the Fermi level that the extrapolation is doubtful. Above about 300 µΩ·cm, localisation and the functionals' too small gaps matter, so the true value may be far higher. In our lab check, glasses with 65% of Si or more came out too low, by up to sevenfold. The methods differ by over 30%.", "r²SCAN": 889.0, "PBEsol": 646.0, "LDA": 645.0}], "agreement": {"margin": 10.0, "all methods": {"on_each_member's_sign": {"agree": 2, "disagree": 0}, "on_each_pair's_order": {"agree": 1, "disagree": 0}}, "PBEsol against r²SCAN": {"on_each_member's_sign": {"agree": 2, "disagree": 0}, "on_each_pair's_order": {"agree": 1, "disagree": 0}, "mean_difference": -238.0, "mean_absolute_difference_as_percent_of_the_mean_size": 23.4, "mean_absolute_difference_in_changes_between_members_as_percent_of_their_mean_size": 4.4}, "LDA against r²SCAN": {"on_each_member's_sign": {"agree": 2, "disagree": 0}, "on_each_pair's_order": {"agree": 1, "disagree": 0}, "mean_difference": -240.0, "mean_absolute_difference_as_percent_of_the_mean_size": 23.7, "mean_absolute_difference_in_changes_between_members_as_percent_of_their_mean_size": 2.8}}}]}